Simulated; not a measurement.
{"formula": "CaTa2O6", "space_group": "Pnma", "property": "surface energy and band edges", "of": {"face": "(1 0 0)", "termination": "2 O, with Ca at 0.20 Å beneath it as cut"}, "method": {"name": "r²SCAN on a slab, with HSE06 for the band edges that are marked so", "program": "dft", "known_error": "In our tests on ten faces, ionisation energies were on average 0.4 eV off in HSE06 and 0.8 in r²SCAN, and up to 1.1 and 1.7 too low (MgO), and seven faces' affinities 0.3 and 0.4 eV off on average, and up to 0.9 and 1.2; the surface energy is untested."}, "notes": ["The band edges are the crystal's own, and leave out the face's states in the gap.", "The cut breaks 14.9 Ca–O (2.41 Å) and 9.9 Ta–O (2.13 Å) bonds per nm², for the two new faces together.", "The slab is bare and stoichiometric. A learned potential (PET-OMat) chose its cut and starting positions, from which r²SCAN relaxed it, with its middle held. A reconstruction may have been missed.", "The values leave out spin–orbit coupling.", "The remaining notes are on the crystal's structure and ground state.", "In a wide-gap oxide of Ti, V, Nb, Ta, Mo or W, the gap in r²SCAN is typically 0 to 15% below the measured edge of absorption, by our tests."], "structure": {"cell": {"a": 11.093, "b": 7.505, "c": 5.363}, "sites": [["Ca", "4c", 0.0419, 0.25, 0.0416], ["Ta", "8d", 0.1411, 0.5056, 0.538], ["O", "4c", 0.1449, 0.25, 0.4479], ["O", "4c", 0.378, 0.25, 0.1631], ["O", "8d", 0.0241, 0.5406, 0.2712], ["O", "8d", 0.2122, 0.061, 0.8704]], "relaxed_in": "r²SCAN", "starting_structure": "a measured one from the Crystallography Open Database", "slab": {"atoms": 72, "thickness_A": 22.2, "surface_cell": {"a": 5.36, "b": 7.51, "gamma": 90.0}}}, "values": {"surface_energy_J_per_m2": 1.52, "ionisation_energy_eV": 7.63, "electron_affinity_eV": 3.54, "ionisation_energy_hse06_eV": 8.42, "electron_affinity_hse06_eV": 3.27, "gap_at_face_eV": 3.28, "filled_surface_states_above_valence_top_eV": 0.81, "tensile_surface_stress_averaged_over_directions_N_per_m": -1.7, "outer_atoms_move_out_from_slab_middle_A": {"O": 0.04}}, "ground_state": {"method": "r²SCAN", "program": "dft", "energy_above_hull_meV_per_atom": 0, "magnetic_order": "none"}, "run_times": {"this_property": ["The learned potential PET-OMat, first guess at the structure, which DFT may not use (36 atoms): 9 s on 4 vCPUs (Intel Xeon).", "The learned potential PET-OMat, screening and relaxations of candidate slabs, 4 runs: from 90 s (at most 128 atoms, 1 face) to 9.1 min (at most 128 atoms, 11 faces) on 16 vCPUs (AMD EPYC), summing to 20 min.", "r²SCAN relaxation in a fixed cell, 6 runs (cell with vacuum): from 42 s (36 atoms, 9 k-points, 7 steps) to 28 min (180 atoms, 6 k-points, 6 steps) on 16 vCPUs (AMD EPYC), summing to 61 min.", "r²SCAN single point, 7 runs (cell with vacuum): from 32 s (72 atoms, 12 k-points) to 7.0 min (180 atoms, 6 k-points) on 16 vCPUs (AMD EPYC), summing to 15 min.", "r²SCAN single point, 5 runs (36 atoms): from 23 s (36 k-points) to 38 s (12 k-points, cell with vacuum) on 4 vCPUs (AMD EPYC), summing to 2.6 min.", "r²SCAN single point with band energies, 3 runs (cell with vacuum): from 92 s (72 atoms, 12 k-points, bands at 22 k-points) to 17 min (180 atoms, 6 k-points, bands at 14 k-points) on 16 vCPUs (AMD EPYC), summing to 28 min.", "r²SCAN single point with band energies, 2 runs (36 atoms, bands at 1 k-point): 24 s (18 k-points) and 24 s (16 k-points) on 4 vCPUs (AMD EPYC).", "HSE06 single point with band energies (36 atoms, 18 k-points, bands at 1 k-point): 2.5 min on 16 vCPUs (Intel Xeon).", "HSE06 single point (108 atoms, 2 k-points, cell with vacuum): 51 min on 32 vCPUs (AMD EPYC).", "HSE06 single point, 2 runs (6 k-points, cell with vacuum): 3.5 min (36 atoms) and 28 min (72 atoms) on 16 vCPUs (AMD EPYC).", "Together these used 69 vCPU-hours.", "These runs were for 3 cuts of its faces together."]}}